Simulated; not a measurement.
{"formula": "MgRhAuZn", "space_group": "Pmmm", "property": "plasma frequency and Fermi velocity", "method": {"name": "r²SCAN", "program": "The DFT code and BoltzTraP2 26.3.1", "known_error": "In our tests on 28 metals, its plasma frequencies missed the measured ones by 13% in the median and were mostly too high, most of all in the magnets Fe and FeSn, at 1.7 and 2.6 times the measured."}, "notes": ["BoltzTraP2 interpolated the bands from 1360 irreducible k-points. The sums over the Fermi surface are at 300 K, without spin–orbit coupling. The plasma frequency is Drude's, unscreened. All electrons are taken to have one mean free path λ, which isn't calculated. Correlations that make electrons heavier are left out."], "values": {"plasma_frequency_eV": 5.11, "rms_fermi_velocity_1e5_m_per_s": 8.14, "resistivity_times_mean_free_path_1e-16_ohm_m2": 15.9, "lowest_plasma_frequency_eV": 4.14, "highest_plasma_frequency_eV": 5.98, "resistivity_times_mean_free_path_along_best_axis_1e-16_ohm_m2": 10.9, "resistivity_times_mean_free_path_along_worst_axis_1e-16_ohm_m2": 26.1}, "structure": {"cell": {"a": 3.521, "b": 4.105, "c": 4.142}, "sites": [["Mg", "1a", 0, 0, 0], ["Rh", "1d", 0.5, 0, 0.5], ["Au", "1f", 0.5, 0.5, 0], ["Zn", "1g", 0, 0.5, 0.5]], "relaxed_in": "r²SCAN", "starting_structure": "a calculated one from the Alexandria database"}, "ground_state": {"method": "r²SCAN", "program": "dft", "energy_above_hull_meV_per_atom": 12, "magnetic_order": "none"}, "notes_on_the_results": {"notes": ["The plasma frequency is 5.98 eV along a, 5.03 along c and 4.14 along b, with a root mean square of 5.11. On their own k-mesh, these sums have 0.23 states per eV and atom at the Fermi level.", "The resistivity times λ is 10.9 × 10⁻¹⁶ Ω m² along a, 17.0 along c and 26.1 along b, with a harmonic mean of 15.9."]}, "run_times": {"this_property": ["r²SCAN single point with band energies, 4 runs (4 atoms, 756 k-points): from 9 s (bands at 320 k-points) to 16 s (bands at 504 k-points) on 4 vCPUs (AMD EPYC), summing to 51 s.", "r²SCAN single point with band energies (4 atoms, 756 k-points, bands at 1,360 k-points): 10 s on 16 vCPUs (AMD EPYC).", "BoltzTraP2, band interpolation and Boltzmann transport, 3 runs (4 atoms, 4 bands): from 12 s (504 irreducible k-points) to 14 s (205 irreducible k-points) on 4 vCPUs (AMD EPYC), summing to 39 s.", "Together these used 8.7 vCPU-minutes."]}}